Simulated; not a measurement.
{"formula": "In7Cr9S24", "space_group": "Cm", "property": "electric field gradients and quadrupole couplings", "method": {"name": "r²SCAN", "program": "dft", "known_error": "In our tests on 74 crystals, none a known magnet or with a U, 83 quadrupole couplings lay typically 10% from the measured ones, but small ones can be far off, and in four salts with nearly degenerate d orbitals Fe's Mössbauer splittings were mostly 1.6 to 3 times too large."}, "notes": ["The gradients are for atoms at rest. Vzz is the tensor's principal value of largest size. A coupling is the size of eQVzz/h, for the isotope's tabulated quadrupole moment Q (Stone, IAEA, INDC(NDS)-0833, 2021). A site's number counts its element's sites in the structure's order.", "Spin–orbit coupling is left out, which can move the gradients at and beside In. In our tests it moved some heavy elements' by next to nothing, and Bi's in Bi₂Se₃ by over half.", "The gradients are those of the magnetic state, whose order, uneven filling of the orbitals or slight distortion can give a site a gradient or an asymmetry that the structure's symmetry forbids. Where it makes a site's atoms differ, the largest is given. An NQR line leaves out the hyperfine field of that order, which would split it.", "The remaining notes are on the crystal's structure and ground state.", "r²SCAN can choose the wrong magnetic order, or give one to a crystal that really has none."], "caution": "The crystal's structure or ground state is in some doubt; see the notes after the results.", "structure": {"cell": {"a": 12.611, "b": 22.011, "c": 7.273, "beta": 124.75}, "sites": [["In", "2a", 0, 0, 0], ["In", "2a", 0.2465, 0, 0.7464], ["In", "2a", 0.612, 0, 0.8876], ["In", "4b", 0.245, 0.3329, 0.7427], ["In", "4b", 0.3607, 0.2421, 0.3553], ["Cr", "2a", 0.6253, 0, 0.367], ["Cr", "4b", 0.1271, 0.165, 0.3663], ["Cr", "4b", 0.1273, 0.1659, 0.8798], ["Cr", "4b", 0.3671, 0.0863, 0.3571], ["Cr", "4b", 0.37, 0.4176, 0.3733], ["S", "2a", 0.3671, 0, 0.575], ["S", "2a", 0.3882, 0, 0.1588], ["S", "2a", 0.859, 0, 0.5851], ["S", "2a", 0.8689, 0, 0.1507], ["S", "4b", 0.1029, 0.4236, 0.5941], ["S", "4b", 0.1059, 0.0913, 0.6051], ["S", "4b", 0.1147, 0.2376, 0.1123], ["S", "4b", 0.118, 0.2379, 0.6135], ["S", "4b", 0.1359, 0.0917, 0.1292], ["S", "4b", 0.1405, 0.42, 0.1624], ["S", "4b", 0.3555, 0.1577, 0.5896], ["S", "4b", 0.3559, 0.1591, 0.1071], ["S", "4b", 0.3868, 0.3391, 0.1577], ["S", "4b", 0.3892, 0.3373, 0.6151]], "relaxed_in": "r²SCAN", "starting_structure": "a calculated one from the Materials Project"}, "values": {"sites": {"In1": {"Vzz_1e21_V_per_m2": 1.32, "asymmetry": 0.48, "Vzz_axis": "at 83° to its shortest bond (to S)", "isotope": "115In", "quadrupole_coupling_size_MHz": 24.7, "highest_NQR_line_MHz": 4.04}, "In2": {"Vzz_1e21_V_per_m2": -2.32, "asymmetry": 0.44, "Vzz_axis": "at 50° to its shortest bond (to S)", "isotope": "115In", "quadrupole_coupling_size_MHz": 43.4, "highest_NQR_line_MHz": 7.12}, "In3": {"Vzz_1e21_V_per_m2": 7.74, "asymmetry": 0.14, "Vzz_axis": "at 80° to its shortest bond (to S)", "isotope": "115In", "quadrupole_coupling_size_MHz": 145, "highest_NQR_line_MHz": 24.1}, "In4": {"Vzz_1e21_V_per_m2": -2.01, "asymmetry": 0.34, "Vzz_axis": "towards a neighbouring S", "isotope": "115In", "quadrupole_coupling_size_MHz": 37.4, "highest_NQR_line_MHz": 6.18}, "In5": {"Vzz_1e21_V_per_m2": -0.29, "asymmetry": 0.51, "Vzz_axis": "at 36° to its shortest bond (to S)", "isotope": "115In", "quadrupole_coupling_size_MHz": 5.41, "highest_NQR_line_MHz": 0.883}, "Cr1": {"Vzz_1e21_V_per_m2": 3.12, "asymmetry": 0.14, "isotope": "53Cr", "quadrupole_coupling_size_MHz": 11.3, "highest_NQR_line_MHz": 5.68}, "Cr2": {"Vzz_1e21_V_per_m2": 2.39, "asymmetry": 0.28, "isotope": "53Cr", "quadrupole_coupling_size_MHz": 8.66, "highest_NQR_line_MHz": 4.39}, "Cr3": {"Vzz_1e21_V_per_m2": 2.39, "asymmetry": 0.3, "isotope": "53Cr", "quadrupole_coupling_size_MHz": 8.67, "highest_NQR_line_MHz": 4.4}, "Cr4": {"Vzz_1e21_V_per_m2": 2.46, "asymmetry": 0.26, "isotope": "53Cr", "quadrupole_coupling_size_MHz": 8.93, "highest_NQR_line_MHz": 4.52}, "Cr5": {"Vzz_1e21_V_per_m2": -2.33, "asymmetry": 0.55, "isotope": "53Cr", "quadrupole_coupling_size_MHz": 8.45, "highest_NQR_line_MHz": 4.43}, "S1": {"Vzz_1e21_V_per_m2": 6.46, "asymmetry": 0.49, "isotope": "33S", "quadrupole_coupling_size_MHz": 10.8, "highest_NQR_line_MHz": 5.64}, "S2": {"Vzz_1e21_V_per_m2": 7.61, "asymmetry": 0.29, "isotope": "33S", "quadrupole_coupling_size_MHz": 12.8, "highest_NQR_line_MHz": 6.48}, "S3": {"Vzz_1e21_V_per_m2": 7.29, "asymmetry": 0.06, "isotope": "33S", "quadrupole_coupling_size_MHz": 12.2, "highest_NQR_line_MHz": 6.12}, "S4": {"Vzz_1e21_V_per_m2": 8.02, "asymmetry": 0.26, "isotope": "33S", "quadrupole_coupling_size_MHz": 13.5, "highest_NQR_line_MHz": 6.81}, "S5": {"Vzz_1e21_V_per_m2": 6.74, "asymmetry": 0.17, "isotope": "33S", "quadrupole_coupling_size_MHz": 11.3, "highest_NQR_line_MHz": 5.68}, "S6": {"Vzz_1e21_V_per_m2": 7.17, "asymmetry": 0.06, "isotope": "33S", "quadrupole_coupling_size_MHz": 12.0, "highest_NQR_line_MHz": 6.02}, "S7": {"Vzz_1e21_V_per_m2": -2.66, "asymmetry": 0.4, "isotope": "33S", "quadrupole_coupling_size_MHz": 4.46, "highest_NQR_line_MHz": 2.29}, "S8": {"Vzz_1e21_V_per_m2": 7.01, "asymmetry": 0.14, "isotope": "33S", "quadrupole_coupling_size_MHz": 11.8, "highest_NQR_line_MHz": 5.9}, "S9": {"Vzz_1e21_V_per_m2": 7.51, "asymmetry": 0.06, "isotope": "33S", "quadrupole_coupling_size_MHz": 12.6, "highest_NQR_line_MHz": 6.3}, "S10": {"Vzz_1e21_V_per_m2": -3.57, "asymmetry": 0.51, "isotope": "33S", "quadrupole_coupling_size_MHz": 6.0, "highest_NQR_line_MHz": 3.12}, "S11": {"Vzz_1e21_V_per_m2": -2.73, "asymmetry": 0.34, "isotope": "33S", "quadrupole_coupling_size_MHz": 4.59, "highest_NQR_line_MHz": 2.34}, "S12": {"Vzz_1e21_V_per_m2": -2.8, "asymmetry": 0.18, "isotope": "33S", "quadrupole_coupling_size_MHz": 4.71, "highest_NQR_line_MHz": 2.37}, "S13": {"Vzz_1e21_V_per_m2": 6.67, "asymmetry": 0.24, "isotope": "33S", "quadrupole_coupling_size_MHz": 11.2, "highest_NQR_line_MHz": 5.65}, "S14": {"Vzz_1e21_V_per_m2": 6.34, "asymmetry": 0.25, "isotope": "33S", "quadrupole_coupling_size_MHz": 10.6, "highest_NQR_line_MHz": 5.38}}}, "ground_state": {"method": "r²SCAN", "program": "dft", "energy_above_hull_meV_per_atom": 6, "magnetic_order": "antiferromagnetic"}, "notes_on_the_results": {"notes": ["By Löwdin's projections, In2's p orbital along the axis of Vzz holds 0.52 electrons, and the two across it 0.49 each on average; In3's p orbital along the axis of Vzz holds 0.48 electrons, and the two across it 0.54 each on average; In4's p orbital along the axis of Vzz holds 0.51 electrons, and the two across it 0.48 each on average. These counts move charge from anions to cations, so they compare only between sites with like neighbours, and to about 0.03 electron. In our tests an imbalance of under 0.2 electron followed the gradient poorly.", "The remaining notes are on the crystal's structure and ground state.", "Without a U, the gap in r²SCAN of a compound with moments on an open d shell can be several times too narrow."]}, "run_times": {"this_property": ["r²SCAN single point with electric field gradients (80 atoms, 24 k-points, spin-polarised): 11 min on 16 vCPUs (AMD EPYC).", "r²SCAN single point (80 atoms, 24 k-points, spin-polarised): 16 min on 16 vCPUs (AMD EPYC).", "Together these used 7.4 vCPU-hours."]}}